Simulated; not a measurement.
{"fragment": "CH3CH2CH2C", "formula": "C4H7", "face": "θ-CuAl₂(001)", "about": "Part of a network of reactions for the thermal atomic layer deposition of CuAl2 on itself. The slab was cut from the crystal at rev-vdW-DF2's lattice (a = 6.044, c = 4.870 Å), and is 7.1 Å thick, with its lowest 55% of atoms held and Al outermost. In rev-vdW-DF2 it had the lowest surface energy of 29 endings of 9 low-index faces that aren't polar, each in its smallest cell, at chemical potentials midway between those of the film's equilibria with its two neighbouring solids. In rev-vdW-DF2's tests of this slab with Cl, CO and an adatom, a finer k-mesh than the energies' moved an energy of adsorption by up to 0.07 eV (5.8%), a wider cell (where the site was the same) by 0.02 eV (1.8%), and more held layers by 0.10 eV (8.0%), where the percentages are of those energies' mean size. The film is taken to be this form of the crystal, though it may grow in another, or be amorphous.", "method": "Plane-wave PAW DFT. rev-vdW-DF2 made the structures and vibrations, from starts that learned potentials proposed, and r²SCAN+rVV10, optB88-vdW and RPBE are single points on those structures. optB88-vdW is close kin to rev-vdW-DF2, so their agreement shows little, and RPBE has no dispersion, so it binds large fragments too weakly. A star marks what is adsorbed. Each fragment is alone in its cell on a clean face, where a film that grows is crowded and rough. Energies are electronic, with no zero-point energy unless they say so. The slab is Al64Cu24, with its lowest 48 atoms held, in a cell of 1.46 nm² by 25 Å, with a dipole correction. Its k-mesh is 3×3 for structures and 3×3 for energies, which are extrapolated from a Gaussian smearing of 0.2 eV. Each energy had a search for lower electronic states. rev-vdW-DF2's also tested for a magnet, and the other methods have spin only where it found one. Free molecules and solids were relaxed in rev-vdW-DF2 too, in cells and meshes of their own, and each method has one cutoff for them and the slab. Atoms count as bonded within 1.22 times the sum of their covalent radii plus 0.1 Å, and hollows of different stacking aren't told apart. Wavenumbers are with the slab held still, so by the reduced mass the stretch of a bond to one of its atoms is too low, by up to about half where that atom is much the lighter.", "search": "The learned potential PET-MAD relaxed 112 starts, which were made by docking it at random sites. It then tried 64 changes to the lowest. Another learned potential relaxed 144 more starts. DFT relaxed 5 of the proposed structures.", "known_errors": ["Against 9 binding energies of H, O and small molecules on Ru, Rh and Ir, derived from measurements, the mean absolute error was 0.33 eV (29% of the mean size) in rev-vdW-DF2, 0.49 (43%) in r²SCAN+rVV10, 0.33 (29%) in optB88-vdW and 0.29 (25%) in RPBE. In rev-vdW-DF2, all of them were too strong. RPBE's error is mostly that of NH₃ and two alkanes, which it binds too weakly or not at all. In rev-vdW-DF2, 7 differences between them of over 0.2 eV (0.61 on average) were 25% off, and 100% had the right sign. So rev-vdW-DF2 missed our pass mark (0.2 eV and 25%, with differences under 50% off and 85% right in sign). Trends between faces are barely tested. No measured case had a halogen, a precursor or a large ligand, or was on Mo or a compound.", "A random 75 early fragments were searched again, about three times as hard and from another seed. In rev-vdW-DF2 that found a state over 0.1 eV lower (3% of a mean formation energy) in 6 of them, by at most 0.8 eV. The larger ones among them had had about 50 to 65 starts on PET-MAD, where later ones have 112."], "first_starts_that_became_something_else_on_PET-MAD": {"CH3CH2CHCH*": 4}, "formation_energy_eV": {"reaction": "4 CH4(g) → CH3CH2CH2C* + 4.5 H2(g)", "rev-vdW-DF2": 2.59, "r²SCAN+rVV10": 2.95, "optB88-vdW": 2.46, "RPBE": 3.61, "range": "1.15 eV, 40% of their mean size (0.49 eV without RPBE)", "signs": "agree"}, "in_rev-vdW-DF2": {"bonded": "C to 3 Al", "bonds_to_the_slab_Å": {"C1–Al(s)": [2.0, 2.0, 2.03]}, "own_bonds_Å": {"C1–C2": 1.53, "C2–C5": 1.54, "C5–C8": 1.53}, "bader_charge_e": -2.0, "bader_charges_e": {"C1": -1.99, "C2": 0.07, "C5": 0.06, "C8": 0.02}, "work_function_eV": {"clean": 4.06, "with_it": 3.98}, "largest_move_of_a_slab_atom_Å": 0.64, "wavenumbers_cm-1": "51 60 94 140 196 259 344 413 447 570 755 836 860 970 1045 1064 1068 1207 1240 1289 1321 1353 1417 1422 1439 1443 2866 2878 2898 2915 2939 2975 2996", "poses_and_their_eV_above_it_on_the_structures_mesh": [["C to 3 Al", 0.0], ["C to 3 Al", 0.02]], "structure_Å": "C1 0.00 0.00 1.30; C2 -0.24 0.23 2.80; H3 -0.39 -0.75 3.31; H4 -1.19 0.79 2.95; C5 0.88 0.99 3.53; H6 0.57 1.15 4.57; H7 0.98 1.99 3.07; C8 2.23 0.28 3.51; H9 2.98 0.83 4.10; H10 2.15 -0.74 3.92; H11 2.62 0.19 2.48; Al(s) -1.48 -0.59 0.10; Al(s) 0.59 1.49 0.10; Al(s) 1.29 -1.29 0.40"}, "run_times": ["a search for a fragment's poses with the learned potential PET-MAD (99 atoms): 599 s on 16 vCPUs (AMD EPYC).", "relaxations with a learned potential, and not DFT (99 atoms): 18 s on one shared H100.", "rev-vdW-DF2 relaxation of a slab, 6 runs (88 to 99 atoms): 45 to 400 s each on 16 vCPUs (AMD EPYC).", "rev-vdW-DF2 single point on a slab, with a search for lower electronic states, 3 runs (88 to 99 atoms): 29 to 395 s each on 16 vCPUs (AMD EPYC).", "r²SCAN+rVV10 single point on a slab, with a search for lower electronic states, 2 runs (88 to 99 atoms): 112 to 199 s each on 16 vCPUs (AMD EPYC).", "optB88-vdW single point on a slab, with a search for lower electronic states, 2 runs (88 to 99 atoms): 32 to 55 s each on 16 vCPUs (AMD EPYC).", "RPBE single point on a slab, with a search for lower electronic states, 2 runs (88 to 99 atoms): 34 to 46 s each on 16 vCPUs (AMD EPYC).", "rev-vdW-DF2 force constants of an adsorbate by finite differences in the DFT code, 2 runs (99 atoms): 944 to 974 s each on 16 vCPUs (AMD EPYC)."]}